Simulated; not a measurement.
{"formula": "As4O6", "space_group": "Fd-3m", "property": "band gap", "method": {"name": "HSE06, without phonons or spin–orbit coupling, but for the values that name the coupling", "program": "dft", "known_error": "In our tests on crystals of molecules or rare-gas atoms, HSE06's gap was 2 to 4.6 eV narrower than our G₀W₀'s and 3.8 narrower than one measured band gap, though 0.3 above one edge of absorption."}, "notes": ["HSE06's band edges were sought on its k-mesh, at points where the ground state's bands lie at or near their edges, and where its own levels pointed to a narrower gap. So a place that symmetry doesn't fix is usually taken from those bands, and is only rough.", "Coordinates of k are in the reciprocal axes of the conventional cell.", "The remaining notes are on the crystal's structure and ground state.", "A real form can lie above another if it is made at high pressure or temperature. DFT can also misrank two forms, as r²SCAN puts rutile above anatase, and hcp Co above bcc."], "caution": "The crystal's structure or ground state is in some doubt; see the notes after the results.", "values": {"band_gap_eV": 5.4, "gap_type": "indirect", "valence_top_at": "X", "conduction_bottom_at": "near k = (0.36, 0, 0)", "least_direct_gap_eV": 5.47, "least_direct_gap_at": "near k = (0.47, 0, 0)", "band_gap_with_spin_orbit_eV": 5.39}, "measured": ["Measured: band gap 4.0 eV (senarmontite type)."], "structure": {"origin_choice": 2, "cell": {"a": 10.925}, "sites": [["As", "32e", 0.2299, 0.2299, 0.2299], ["O", "48f", 0.3018, 0.125, 0.125]], "relaxed_in": "r²SCAN+rVV10", "starting_structure": "a measured one from the Crystallography Open Database"}, "ground_state": {"method": "r²SCAN+rVV10", "program": "dft", "energy_above_hull_meV_per_atom": 8, "band_gap_eV": 4.52, "magnetic_order": "none"}, "notes_on_the_results": {"notes": ["The gap with spin–orbit coupling is HSE06's, less the 0.01 eV that the coupling takes from the gap in r²SCAN on this structure.", "The remaining notes are on the crystal's structure and ground state.", "The crystal lies 8 meV per atom above another structure of this formula, a measured one (COD 9009693) in space group P2_1/c, whose strongest bonds, judged by their lengths, form layers."]}, "run_times": {"this_property": ["HSE06 single point with band energies (20 atoms, 16 k-points, bands at 4 k-points): 29 s on 16 vCPUs (AMD EPYC).", "r²SCAN single point, 2 runs (20 atoms): 6 s (3×3×3 k-mesh) and 12 s (5×5×5 k-mesh) on 4 vCPUs (Intel Xeon).", "r²SCAN single point with band energies (20 atoms, 3×3×3 k-mesh, bands at 22 k-points): 7 s on 16 vCPUs (Intel Xeon).", "r²SCAN single point with band energies, 2 runs (20 atoms, 3×3×3 k-mesh): 6 s (bands at 15 k-points) and 11 s (bands at 6 k-points) on 4 vCPUs (Intel Xeon).", "r²SCAN+SOC single point with band energies (20 atoms, 3×3×3 k-mesh, with a search for the band edges over many further k-points): 11 s on 16 vCPUs (AMD EPYC).", "Together these used 15 vCPU-minutes.", "Of these, the runs added for a study of the band edges with spin–orbit coupling (methods run: r²SCAN, r²SCAN+SOC) used 7.1 vCPU-minutes.", "A calculation may also rest on runs that weren't added for it."]}}